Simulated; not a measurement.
{"formula": "KCa2(HPO4)(H2PO4)3·2H2O", "space_group": "P1", "property": "infrared spectrum", "method": {"name": "r²SCAN, from the harmonic vibrations at Γ and the Born charges", "program": "dft", "known_error": "In our tests of r²SCAN on 200 measured infrared and Raman lines of 41 crystals, half of the frequencies were within 1.6% and nine in ten within 7%, soft ones worst, but no intensity was compared with a measurement."}, "notes": ["By symmetry, the optical modes are 105A, seen in both Raman and infrared spectra.", "Only a few kinds of bond are examined in naming a mode's motion, so it may also stretch others.", "The lines are at their harmonic, transverse frequencies. Stability away from Γ wasn't calculated. Intensities are areas, averaged over directions and for a mole of the formula as it's written. A relative one has the largest as 100. Only the main shares of the kinetic energy are given.", "The remaining notes are on the crystal's structure and ground state.", "The gap in r²SCAN is typically 20 to 30% too narrow, by our tests."], "caution": "Some of these results are doubtful; see the notes after them.", "values": {"infrared_active_lines": 105, "strongest_line_cm-1": 2542, "its_intensity_km_per_mol": 6013, "total_intensity_km_per_mol": 46401, "highest_polar_longitudinal_frequency_cm-1": 3624, "lines": [{"frequency_cm-1": 45, "symmetry": "A", "relative_intensity": 0, "raman_active": true, "kinetic_energy": "K 80%"}, {"frequency_cm-1": 49, "symmetry": "A", "relative_intensity": 0, "raman_active": true, "kinetic_energy": "O 58%, K 22%"}, {"frequency_cm-1": 66, "symmetry": "A", "relative_intensity": 0, "raman_active": true, "kinetic_energy": "O 54%, K 24%"}, {"frequency_cm-1": 78, "symmetry": "A", "relative_intensity": 0, "raman_active": true, "kinetic_energy": "O 65%, P 20%", "motion": "shifts H₂PO₄ groups"}, {"frequency_cm-1": 89, "symmetry": "A", "relative_intensity": 0, "raman_active": true, "kinetic_energy": "O 81%", "motion": "turns H₂PO₄ groups"}, {"frequency_cm-1": 99, "symmetry": "A", "relative_intensity": 0, "raman_active": true, "kinetic_energy": "O 94%", "motion": "turns H₂PO₄ groups"}, {"frequency_cm-1": 106, "symmetry": "A", "relative_intensity": 0, "raman_active": true, "kinetic_energy": "O 73%"}, {"frequency_cm-1": 116, "symmetry": "A", "relative_intensity": 0, "raman_active": true, "kinetic_energy": "O 70%, P 23%", "motion": "shifts H₂PO₄ groups"}, {"frequency_cm-1": 121, "symmetry": "A", "relative_intensity": 0, "raman_active": true, "kinetic_energy": "O 56%, P 23%"}, {"frequency_cm-1": 121, "symmetry": "A", "relative_intensity": 0, "raman_active": true, "kinetic_energy": "O 62%, P 20%"}, {"frequency_cm-1": 125, "symmetry": "A", "relative_intensity": 0, "raman_active": true, "kinetic_energy": "O 80%"}, {"frequency_cm-1": 130, "symmetry": "A", "relative_intensity": 0, "raman_active": true, "kinetic_energy": "O 77%, P 17%"}, {"frequency_cm-1": 132, "symmetry": "A", "relative_intensity": 0, "raman_active": true, "kinetic_energy": "O 89%"}, {"frequency_cm-1": 137, "symmetry": "A", "relative_intensity": 0, "raman_active": true, "kinetic_energy": "O 79%"}, {"frequency_cm-1": 145, "symmetry": "A", "relative_intensity": 0, "raman_active": true, "kinetic_energy": "O 55%, Ca 23%"}, {"frequency_cm-1": 150, "symmetry": "A", "relative_intensity": 0, "raman_active": true, "kinetic_energy": "O 57%, K 25%"}, {"frequency_cm-1": 152, "symmetry": "A", "relative_intensity": 0, "raman_active": true, "kinetic_energy": "O 78%"}, {"frequency_cm-1": 153, "symmetry": "A", "relative_intensity": 0, "raman_active": true, "kinetic_energy": "O 58%, K 30%"}, {"frequency_cm-1": 167, "symmetry": "A", "relative_intensity": 0, "raman_active": true, "kinetic_energy": "O 56%, Ca 30%"}, {"frequency_cm-1": 175, "symmetry": "A", "relative_intensity": 0, "raman_active": true, "kinetic_energy": "O 55%, K 27%"}, {"frequency_cm-1": 191, "symmetry": "A", "relative_intensity": 2, "raman_active": true, "kinetic_energy": "O 55%, Ca 34%"}, {"frequency_cm-1": 195, "symmetry": "A", "relative_intensity": 4, "raman_active": true, "kinetic_energy": "O 62%, Ca 29%"}, {"frequency_cm-1": 208, "symmetry": "A", "relative_intensity": 3, "raman_active": true, "kinetic_energy": "O 66%, Ca 20%"}, {"frequency_cm-1": 211, "symmetry": "A", "relative_intensity": 3, "raman_active": true, "kinetic_energy": "O 81%"}, {"frequency_cm-1": 216, "symmetry": "A", "relative_intensity": 2, "raman_active": true, "kinetic_energy": "O 74%, Ca 19%"}, {"frequency_cm-1": 220, "symmetry": "A", "relative_intensity": 0, "raman_active": true, "kinetic_energy": "O 54%, Ca 33%"}, {"frequency_cm-1": 225, "symmetry": "A", "relative_intensity": 0, "raman_active": true, "kinetic_energy": "O 63%, Ca 26%"}, {"frequency_cm-1": 227, "symmetry": "A", "relative_intensity": 5, "raman_active": true, "kinetic_energy": "O 59%, Ca 32%"}, {"frequency_cm-1": 231, "symmetry": "A", "relative_intensity": 0, "raman_active": true, "kinetic_energy": "O 70%"}, {"frequency_cm-1": 236, "symmetry": "A", "relative_intensity": 2, "raman_active": true, "kinetic_energy": "O 62%, Ca 28%"}, {"frequency_cm-1": 241, "symmetry": "A", "relative_intensity": 4, "raman_active": true, "kinetic_energy": "O 58%, Ca 30%"}, {"frequency_cm-1": 256, "symmetry": "A", "relative_intensity": 0, "raman_active": true, "kinetic_energy": "O 68%, Ca 19%"}, {"frequency_cm-1": 268, "symmetry": "A", "relative_intensity": 2, "raman_active": true, "kinetic_energy": "O 46%, Ca 43%"}, {"frequency_cm-1": 284, "symmetry": "A", "relative_intensity": 0, "raman_active": true, "kinetic_energy": "O 65%, Ca 23%"}, {"frequency_cm-1": 291, "symmetry": "A", "relative_intensity": 3, "raman_active": true, "kinetic_energy": "O 65%, Ca 24%"}, {"frequency_cm-1": 304, "symmetry": "A", "relative_intensity": 0, "raman_active": true, "kinetic_energy": "O 74%"}, {"frequency_cm-1": 338, "symmetry": "A", "relative_intensity": 0, "raman_active": true, "kinetic_energy": "O 94%", "motion": "bends H₂PO₄ groups"}, {"frequency_cm-1": 355, "symmetry": "A", "relative_intensity": 0, "raman_active": true, "kinetic_energy": "O 94%", "motion": "bends H₂PO₄ groups"}, {"frequency_cm-1": 379, "symmetry": "A", "relative_intensity": 2, "raman_active": true, "kinetic_energy": "O 92%"}, {"frequency_cm-1": 383, "symmetry": "A", "relative_intensity": 1, "raman_active": true, "kinetic_energy": "O 93%", "motion": "bends H₂PO₄ groups"}, {"frequency_cm-1": 410, "symmetry": "A", "relative_intensity": 3, "raman_active": true, "kinetic_energy": "O 89%"}, {"frequency_cm-1": 417, "symmetry": "A", "relative_intensity": 0, "raman_active": true, "kinetic_energy": "O 89%", "motion": "bends H₂PO₄ groups"}, {"frequency_cm-1": 425, "symmetry": "A", "relative_intensity": 4, "raman_active": true, "kinetic_energy": "O 87%"}, {"frequency_cm-1": 443, "symmetry": "A", "relative_intensity": 0, "raman_active": true, "kinetic_energy": "O 86%", "motion": "bends H₂PO₄ groups"}, {"frequency_cm-1": 485, "symmetry": "A", "relative_intensity": 13, "raman_active": true, "kinetic_energy": "O 69%, P 25%", "motion": "bends H₂PO₄ groups"}, {"frequency_cm-1": 491, "symmetry": "A", "relative_intensity": 8, "raman_active": true, "kinetic_energy": "O 68%, H 16%, P 16%", "motion": "bends H₂PO₄ groups"}, {"frequency_cm-1": 496, "symmetry": "A", "relative_intensity": 3, "raman_active": true, "kinetic_energy": "O 70%, P 21%", "motion": "bends H₂PO₄ groups"}, {"frequency_cm-1": 501, "symmetry": "A", "relative_intensity": 4, "raman_active": true, "kinetic_energy": "O 66%, P 21%", "motion": "bends H₂PO₄ groups"}, {"frequency_cm-1": 514, "symmetry": "A", "relative_intensity": 4, "raman_active": true, "kinetic_energy": "O 74%, P 18%", "motion": "bends H₂PO₄ groups"}, {"frequency_cm-1": 520, "symmetry": "A", "relative_intensity": 1, "raman_active": true, "kinetic_energy": "O 71%, P 22%", "motion": "bends H₂PO₄ groups"}, {"frequency_cm-1": 530, "symmetry": "A", "relative_intensity": 0, "raman_active": true, "kinetic_energy": "O 70%, P 16%", "motion": "bends H₂PO₄ groups"}, {"frequency_cm-1": 536, "symmetry": "A", "relative_intensity": 0, "raman_active": true, "kinetic_energy": "O 72%, P 17%", "motion": "bends H₂PO₄ groups"}, {"frequency_cm-1": 548, "symmetry": "A", "relative_intensity": 2, "raman_active": true, "kinetic_energy": "O 72%, P 20%", "motion": "bends HPO₄ groups"}, {"frequency_cm-1": 562, "symmetry": "A", "relative_intensity": 3, "raman_active": true, "kinetic_energy": "O 67%, P 25%", "motion": "bends H₂PO₄ groups"}, {"frequency_cm-1": 572, "symmetry": "A", "relative_intensity": 0, "raman_active": true, "kinetic_energy": "O 72%, P 15%"}, {"frequency_cm-1": 574, "symmetry": "A", "relative_intensity": 0, "raman_active": true, "kinetic_energy": "O 70%, P 24%", "motion": "bends H₂PO₄ groups"}, {"frequency_cm-1": 590, "symmetry": "A", "relative_intensity": 0, "raman_active": true, "kinetic_energy": "O 74%", "motion": "bends HPO₄ groups"}, {"frequency_cm-1": 615, "symmetry": "A", "relative_intensity": 0, "raman_active": true, "kinetic_energy": "H 91%", "motion": "turns H₂O groups"}, {"frequency_cm-1": 647, "symmetry": "A", "relative_intensity": 1, "raman_active": true, "kinetic_energy": "H 83%", "motion": "turns H₂O groups"}, {"frequency_cm-1": 686, "symmetry": "A", "relative_intensity": 0, "raman_active": true, "kinetic_energy": "H 93%", "motion": "turns H₂O groups"}, {"frequency_cm-1": 720, "symmetry": "A", "relative_intensity": 6, "raman_active": true, "kinetic_energy": "H 86%", "motion": "turns H₂O groups"}, {"frequency_cm-1": 762, "symmetry": "A", "relative_intensity": 3, "raman_active": true, "kinetic_energy": "H 95%"}, {"frequency_cm-1": 858, "symmetry": "A", "relative_intensity": 4, "raman_active": true, "kinetic_energy": "O 79%, P 16%", "motion": "stretches P–O"}, {"frequency_cm-1": 882, "symmetry": "A", "relative_intensity": 3, "raman_active": true, "kinetic_energy": "O 78%", "motion": "stretches P–O symmetrically"}, {"frequency_cm-1": 892, "symmetry": "A", "relative_intensity": 5, "raman_active": true, "kinetic_energy": "O 69%, H 19%", "motion": "stretches P–O symmetrically"}, {"frequency_cm-1": 897, "symmetry": "A", "relative_intensity": 5, "raman_active": true, "kinetic_energy": "O 73%, P 18%", "motion": "stretches P–O"}, {"frequency_cm-1": 914, "symmetry": "A", "relative_intensity": 0, "raman_active": true, "kinetic_energy": "H 74%, O 22%"}, {"frequency_cm-1": 926, "symmetry": "A", "relative_intensity": 12, "raman_active": true, "kinetic_energy": "H 56%, O 37%"}, {"frequency_cm-1": 940, "symmetry": "A", "relative_intensity": 2, "raman_active": true, "kinetic_energy": "H 72%, O 20%"}, {"frequency_cm-1": 948, "symmetry": "A", "relative_intensity": 8, "raman_active": true, "kinetic_energy": "O 59%, P 33%", "motion": "stretches P–O antisymmetrically"}, {"frequency_cm-1": 959, "symmetry": "A", "relative_intensity": 10, "raman_active": true, "kinetic_energy": "O 61%, P 21%, H 17%", "motion": "stretches P–O"}, {"frequency_cm-1": 964, "symmetry": "A", "relative_intensity": 6, "raman_active": true, "kinetic_energy": "O 57%, P 33%", "motion": "stretches P–O antisymmetrically"}, {"frequency_cm-1": 978, "symmetry": "A", "relative_intensity": 12, "raman_active": true, "kinetic_energy": "H 70%, O 21%"}, {"frequency_cm-1": 979, "symmetry": "A", "relative_intensity": 3, "raman_active": true, "kinetic_energy": "H 64%, O 25%"}, {"frequency_cm-1": 1014, "symmetry": "A", "relative_intensity": 2, "raman_active": true, "kinetic_energy": "H 64%, O 23%", "motion": "bends H₂PO₄ groups"}, {"frequency_cm-1": 1022, "symmetry": "A", "relative_intensity": 3, "raman_active": true, "kinetic_energy": "H 81%", "motion": "bends H₂PO₄ groups"}, {"frequency_cm-1": 1036, "symmetry": "A", "relative_intensity": 3, "raman_active": true, "kinetic_energy": "H 92%", "motion": "bends H₂PO₄ groups"}, {"frequency_cm-1": 1044, "symmetry": "A", "relative_intensity": 16, "raman_active": true, "kinetic_energy": "O 47%, P 30%, H 24%", "motion": "stretches P–O"}, {"frequency_cm-1": 1060, "symmetry": "A", "relative_intensity": 36, "raman_active": true, "kinetic_energy": "O 56%, P 29%", "motion": "stretches P–O"}, {"frequency_cm-1": 1095, "symmetry": "A", "relative_intensity": 15, "raman_active": true, "kinetic_energy": "O 58%, P 37%", "motion": "stretches P–O"}, {"frequency_cm-1": 1110, "symmetry": "A", "relative_intensity": 0, "raman_active": true, "kinetic_energy": "O 68%, P 31%", "motion": "stretches P–O symmetrically"}, {"frequency_cm-1": 1132, "symmetry": "A", "relative_intensity": 0, "raman_active": true, "kinetic_energy": "O 60%, P 36%", "motion": "stretches P–O"}, {"frequency_cm-1": 1155, "symmetry": "A", "relative_intensity": 3, "raman_active": true, "kinetic_energy": "O 50%, P 37%", "motion": "stretches P–O antisymmetrically"}, {"frequency_cm-1": 1166, "symmetry": "A", "relative_intensity": 7, "raman_active": true, "kinetic_energy": "H 45%, O 35%, P 20%"}, {"frequency_cm-1": 1188, "symmetry": "A", "relative_intensity": 7, "raman_active": true, "kinetic_energy": "O 47%, P 29%, H 24%", "motion": "stretches P–O antisymmetrically"}, {"frequency_cm-1": 1218, "symmetry": "A", "relative_intensity": 9, "raman_active": true, "kinetic_energy": "H 45%, O 29%, P 26%"}, {"frequency_cm-1": 1257, "symmetry": "A", "relative_intensity": 1, "raman_active": true, "kinetic_energy": "H 79%", "motion": "bends H₂PO₄ groups"}, {"frequency_cm-1": 1267, "symmetry": "A", "relative_intensity": 10, "raman_active": true, "kinetic_energy": "H 81%", "motion": "bends H₂PO₄ groups"}, {"frequency_cm-1": 1275, "symmetry": "A", "relative_intensity": 2, "raman_active": true, "kinetic_energy": "H 92%"}, {"frequency_cm-1": 1289, "symmetry": "A", "relative_intensity": 3, "raman_active": true, "kinetic_energy": "H 89%", "motion": "bends H₂PO₄ groups"}, {"frequency_cm-1": 1338, "symmetry": "A", "relative_intensity": 4, "raman_active": true, "kinetic_energy": "H 94%", "motion": "bends H₂PO₄ groups"}, {"frequency_cm-1": 1399, "symmetry": "A", "relative_intensity": 0, "raman_active": true, "kinetic_energy": "H 93%", "motion": "bends H₂PO₄ groups"}, {"frequency_cm-1": 1687, "symmetry": "A", "relative_intensity": 4, "raman_active": true, "kinetic_energy": "H 93%", "motion": "bends H₂O groups"}, {"frequency_cm-1": 1697, "symmetry": "A", "relative_intensity": 2, "raman_active": true, "kinetic_energy": "H 93%", "motion": "bends H₂O groups"}, {"frequency_cm-1": 2167, "symmetry": "A", "relative_intensity": 63, "raman_active": true, "kinetic_energy": "H 89%", "motion": "stretches O–H"}, {"frequency_cm-1": 2542, "symmetry": "A", "relative_intensity": 100, "raman_active": true, "kinetic_energy": "H 92%", "motion": "stretches O–H"}, {"frequency_cm-1": 2577, "symmetry": "A", "relative_intensity": 19, "raman_active": true, "kinetic_energy": "H 92%", "motion": "stretches O–H"}, {"frequency_cm-1": 2767, "symmetry": "A", "relative_intensity": 75, "raman_active": true, "kinetic_energy": "H 93%", "motion": "stretches O–H"}, {"frequency_cm-1": 2816, "symmetry": "A", "relative_intensity": 79, "raman_active": true, "kinetic_energy": "H 93%", "motion": "stretches O–H"}, {"frequency_cm-1": 3079, "symmetry": "A", "relative_intensity": 48, "raman_active": true, "kinetic_energy": "H 93%", "motion": "stretches O–H"}, {"frequency_cm-1": 3097, "symmetry": "A", "relative_intensity": 15, "raman_active": true, "kinetic_energy": "H 93%", "motion": "stretches O–H"}, {"frequency_cm-1": 3301, "symmetry": "A", "relative_intensity": 27, "raman_active": true, "kinetic_energy": "H 94%", "motion": "stretches O–H"}, {"frequency_cm-1": 3399, "symmetry": "A", "relative_intensity": 22, "raman_active": true, "kinetic_energy": "H 94%", "motion": "stretches O–H"}, {"frequency_cm-1": 3524, "symmetry": "A", "relative_intensity": 16, "raman_active": true, "kinetic_energy": "H 94%", "motion": "stretches O–H"}, {"frequency_cm-1": 3621, "symmetry": "A", "relative_intensity": 6, "raman_active": true, "kinetic_energy": "H 94%", "motion": "stretches O–H"}]}, "structure": {"cell": {"a": 5.65, "b": 6.231, "c": 12.24, "alpha": 76.39, "beta": 84.56, "gamma": 65.21}, "sites": [["K", "1a", -0.0097, -0.0017, 0.0141], ["Ca", "1a", 0.5106, 0.6839, 0.5696], ["Ca", "1a", 0.513, 0.2771, 0.3705], ["H", "1a", 0.1303, 0.056, 0.2669], ["H", "1a", 0.1415, 0.3958, 0.6577], ["H", "1a", 0.2859, 0.3084, 0.1684], ["H", "1a", 0.4679, 0.0413, 0.1713], ["H", "1a", 0.4682, 0.0083, 0.9491], ["H", "1a", 0.486, 0.4714, 0.9648], ["H", "1a", 0.5412, 0.9192, 0.7639], ["H", "1a", 0.7862, 0.6779, 0.7738], ["H", "1a", 0.8747, 0.5687, 0.2787], ["H", "1a", 0.8881, 0.9171, 0.6717], ["H", "1a", 0.9564, 0.4946, 0.9875], ["P", "1a", 0.0083, 0.7701, 0.3708], ["P", "1a", 0.0139, 0.193, 0.5655], ["P", "1a", 0.3326, 0.3723, 0.8333], ["P", "1a", 0.6259, 0.6149, 0.1093], ["O", "1a", 0.0413, 0.5788, 0.2993], ["O", "1a", 0.048, 0.947, 0.6502], ["O", "1a", 0.0637, 0.5307, 0.8686], ["O", "1a", 0.2577, 0.6623, 0.4367], ["O", "1a", 0.2694, 0.1251, 0.5041], ["O", "1a", 0.3664, 0.1529, 0.2208], ["O", "1a", 0.3766, 0.4147, 0.7077], ["O", "1a", 0.3779, 0.0937, 0.8724], ["O", "1a", 0.4149, 0.5672, 0.0634], ["O", "1a", 0.5509, 0.3911, 0.8949], ["O", "1a", 0.5851, 0.8811, 0.0653], ["O", "1a", 0.6404, 0.5484, 0.237], ["O", "1a", 0.6618, 0.8097, 0.7185], ["O", "1a", 0.7534, 0.8393, 0.4327], ["O", "1a", 0.763, 0.3026, 0.5005], ["O", "1a", 0.9035, 0.4464, 0.0681], ["O", "1a", 0.9764, 0.0145, 0.2832], ["O", "1a", 0.9777, 0.3863, 0.6364]], "relaxed_in": "r²SCAN", "starting_structure": "a calculated one from the Materials Project"}, "ground_state": {"method": "r²SCAN", "program": "dft", "energy_above_hull_meV_per_atom": 1, "magnetic_order": "none"}, "notes_on_the_results": {"notes": ["The Born charges, as means over directions and each element's atoms, are 1.19 for K, 2.46 for Ca, 0.75 for H, 3.30 for P and −1.53 for O. A line's dipole needn't follow from the mean Born charges, since their principal values run from 0.23 to 2.28 for H and from −2.66 to −0.79 for O.", "A proton lies in a short hydrogen bond, which harmonic vibrations describe poorly."]}, "run_times": {"this_property": ["r²SCAN DFPT Γ-point phonons, permittivity and Born charges with their ground state (36 atoms, 30 k-points, further k-points of its own for the field's response): 2.4 min on 16 vCPUs (AMD EPYC)."]}}